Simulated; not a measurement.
{"formula": "Sr2Pd3SnGe4", "space_group": "P-4m2", "property": "Bader charges", "method": {"name": "r²SCAN, with Bader's analysis of the density", "program": "our DFT code", "known_error": "In our tests on over 100 crystals, our DFT code's and VASP's mean charges of an element differed by 0.01 e in the median, and by about 0.3 e at most, in perchlorates, where our DFT code's match a calculation with all the electrons."}, "notes": ["Sites are numbered by element in the order of the structure's list, and are given only where an element's atoms differ by 0.05 e or more.", "A Bader charge is not an oxidation state: in a salt it's usually smaller, and in an alloy it also counts how the atoms share the space.", "Our own script averages the atoms' charges, and gives any maximum of the density on a bond between two like atoms of a non-metal or metalloid to those atoms.", "Electrons between the atoms, as in an electride, count as an atom's unless the density has a maximum there.", "The values leave out spin–orbit coupling."], "structure": {"cell": {"a": 4.363, "c": 10.937}, "sites": [["Sr", "2g", 0, 0.5, 0.262], ["Pd", "1a", 0, 0, 0], ["Pd", "2g", 0, 0.5, 0.6207], ["Sn", "1b", 0.5, 0.5, 0], ["Ge", "1c", 0.5, 0.5, 0.5], ["Ge", "1d", 0, 0, 0.5], ["Ge", "2g", 0, 0.5, 0.8478]], "relaxed_in": "r²SCAN", "starting_structure": "a calculated one from the Alexandria database"}, "values": {"mean_charges_e": {"Sr": 1.4, "Pd": -0.74, "Sn": 0.18, "Ge": -0.19}, "charges_of_unlike_sites_e": {"Pd1": -0.6, "Pd2": -0.81, "Ge1": 0.02, "Ge2": 0.02, "Ge3": -0.4}, "mean_basin_volumes_Å3": {"Sr": 18.5, "Pd": 22.1, "Sn": 23.4, "Ge": 20.4}}, "ground_state": {"method": "r²SCAN", "program": "our DFT code", "energy_above_hull_meV_per_atom": 40, "magnetic_order": "none"}, "run_times": {"this_property": ["Our DFT code, r²SCAN single point with Bader charges (10 atoms, 432 k-points): 39 s on 4 vCPUs (AMD EPYC)."]}}